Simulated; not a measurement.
{"material": "amorphous Al₀.₈Si₀.₂O₁.₁₆N₀.₂₉ on GaN", "family": "amorphous insulators on GaN and silicon carbide", "design": {"channel": "GaN", "host": "Al", "guest": "Si", "share": 0.2, "nitrogen": 0.2}, "what": "one cell of amorphous Al₀.₈Si₀.₂O₁.₁₆N₀.₂₉", "formula": "Al41N15O59Si10", "method": "Quenched from the melt with the learned potential PET-MAD, which also gave the vibrations, and relaxed with its cell in r²SCAN (our DFT code). The gap with vibrations is from one snapshot, so its difference from the gap at rest is noisy. A gap is at Γ. It passes over one filled level for every 20 anions, and up to as many empty ones that are spread over fewer than ten atoms. The optical permittivity is from r²SCAN in VASP.", "check_against_measurements": {"summary": "Barriers for holes were compared with 18 photoemission values from three groups, mostly of simple oxides on GaN. A change of insulator within one group's values was 0.63 eV off, against 1.03 eV for predicting no change, but among the metal oxides alone it was hardly better than predicting no change. Barriers for electrons failed the same check (1.6 eV off, no better than no change), and oxynitrides, the interface's own dipole and the other properties are unchecked.", "properties": {"barrier for holes": {"bar": "missed, with an error in a change of 0.63 eV, where 0.5 was allowed and predicting no change gives 1.03", "least_change_taken_as_resolved": "0.65 eV"}}, "failed": {"barrier for electrons": "an error in a change of 1.63 eV, against a bar of 0.50 and 1.60 for predicting no change"}}, "known_limit": "Against 12 measured cases on GaN and SiC, ten of this method's conduction edges were within about 0.8 eV, as often high as low. MgO's was about 3 eV too low, and that of an oxide of Al and Ti 1.5 eV too high. So a change in the barrier for electrons between insulators was no better than predicting none.", "caveats": ["By our own rule, a cell is partly crystallised if its cations' strongest Bragg peak is over half a perfect crystal's. Glassy ones have 0.15 to 0.4 of it, and some lie between.", "The hybrid's gaps of these glasses can miss those of real films by about 2 eV either way. Silica's is 9.9 eV against a measured 8.9 (Afanas'ev and Stesmans, 2000), and MgO's barriers on GaN are 2.3 eV for holes and 0.1 for electrons, against a measured 1.2 and 2.8 (Supardan and colleagues, 2019)."], "quench_ps": 14.1, "partly_crystallised": false, "gap_ev": {"r2scan": 4.069, "hse06": 5.042, "dielectric_dependent_pbe0": 6.667, "dielectric_dependent_pbe0_with_vibrations": 6.382}, "cations": {"Al": {"anions_around": 4.341, "median_bond_angstrom": 1.826}, "Si": {"anions_around": 4.0, "median_bond_angstrom": 1.656}}, "largest_force_left_ev_angstrom": 0.051, "structure_from_learned_potential": {"lattice_angstrom": [[11.389, 0.0, 0.0], [0.0, 11.389, 0.0], [0.0, 0.0, 11.389]], "sites_fractional": [["O", 0.3512, 0.8025, 0.1572], ["O", 0.8063, 0.2178, 0.4802], ["O", 0.2237, 0.7281, 0.5642], ["N", 0.7896, 0.1029, 0.934], ["Al", 0.6459, 0.2121, 0.5192], ["O", 0.2846, 0.1348, 0.9437], ["Al", 0.4259, 0.4023, 0.5924], ["O", 0.6526, 0.3527, 0.4339], ["Al", 0.2041, 0.4141, 0.1998], ["O", 0.5445, 0.49, 0.6103], ["O", 0.4258, 0.3929, 0.4254], ["O", 0.946, 0.6655, 0.2799], ["Al", 0.6352, 0.5098, 0.9172], ["N", 0.3113, 0.5253, 0.1603], ["Al", 0.5896, 0.8319, 0.7221], ["O", 0.1862, 0.9795, 0.5759], ["Al", 0.9833, 0.5035, 0.7374], ["Al", 0.9089, 0.6518, 0.9081], ["Al", 0.1509, 0.0522, 0.9709], ["Al", 0.3429, 0.2713, 0.3677], ["Si", 0.5308, 0.7065, 0.4347], ["Si", 0.9454, 0.3632, 0.1552], ["Al", 0.0815, 0.9845, 0.7061], ["Al", 0.0863, 0.7529, 0.7565], ["O", 0.0486, 0.7322, 0.9033], ["Al", 0.4784, 0.2097, 0.7199], ["Al", 0.6507, 0.9346, 0.4882], ["O", 0.1724, 0.9043, 0.0021], ["Al", 0.0407, 0.8063, 0.0423], ["O", 0.9449, 0.2858, 0.2685], ["O", 0.3485, 0.1353, 0.4641], ["Al", 0.2294, 0.3621, 0.7255], ["O", 0.4131, 0.9322, 0.9326], ["N", 0.9471, 0.2992, 0.0143], ["Si", 0.83, 0.5672, 0.2377], ["O", 0.1158, 0.6069, 0.7108], ["Al", 0.8084, 0.3818, 0.4728], ["Al", 0.7869, 0.3164, 0.7388], ["O", 0.3846, 0.331, 0.7375], ["O", 0.5807, 0.5783, 0.3903], ["O", 0.6342, 0.9877, 0.0811], ["O", 0.3246, 0.698, 0.9604], ["Al", 0.5667, 0.9081, 0.9716], ["Al", 0.0888, 0.394, 0.9845], ["N", 0.4414, 0.1856, 0.2739], ["O", 0.0356, 0.2835, 0.4979], ["O", 0.9016, 0.645, 0.7502], ["N", 0.8407, 0.4948, 0.3675], ["O", 0.0621, 0.4523, 0.1436], ["O", 0.9997, 0.8536, 0.6673], ["N", 0.2661, 0.4616, 0.5899], ["Al", 0.4038, 0.0694, 0.8685], ["Si", 0.5546, 0.4418, 0.3786], ["O", 0.5421, 0.5584, 0.0346], ["O", 0.5108, 0.2539, 0.5803], ["N", 0.1951, 0.3263, 0.3417], ["O", 0.4163, 0.9495, 0.3383], ["O", 0.9845, 0.0889, 0.6269], ["N", 0.9676, 0.4935, 0.9048], ["Si", 0.4553, 0.0796, 0.3724], ["N", 0.7199, 0.1673, 0.6767], ["Al", 0.4783, 0.6706, 0.9254], ["Al", 0.142, 0.4037, 0.4817], ["Si", 0.9791, 0.0386, 0.1861], ["O", 0.8787, 0.7607, 0.0242], ["Al", 0.0344, 0.2397, 0.6544], ["Si", 0.1833, 0.593, 0.5801], ["N", 0.8359, 0.4609, 0.1239], ["Al", 0.7917, 0.6115, 0.6458], ["O", 0.522, 0.5519, 0.8265], ["O", 0.8378, 0.0634, 0.1737], ["O", 0.5901, 0.077, 0.4324], ["O", 0.9242, 0.2501, 0.7779], ["N", 0.8266, 0.4448, 0.6367], ["O", 0.5917, 0.7631, 0.0022], ["O", 0.0242, 0.8285, 0.43], ["Si", 0.3518, 0.8301, 0.2928], ["O", 0.1943, 0.8677, 0.7793], ["Al", 0.73, 0.7106, 0.056], ["Al", 0.2749, 0.6737, 0.1119], ["Al", 0.6838, 0.0763, 0.8109], ["Al", 0.3101, 0.2895, 0.9809], ["O", 0.4128, 0.722, 0.3572], ["N", 0.7214, 0.371, 0.8961], ["O", 0.7301, 0.6575, 0.1969], ["Al", 0.9118, 0.8374, 0.5367], ["Al", 0.4534, 0.4708, 0.1186], ["O", 0.4866, 0.7116, 0.5674], ["Al", 0.0568, 0.2278, 0.3522], ["O", 0.044, 0.0828, 0.304], ["N", 0.4627, 0.3228, 0.0347], ["Al", 0.2801, 0.0987, 0.6004], ["O", 0.4727, 0.7556, 0.7898], ["O", 0.6263, 0.809, 0.4089], ["O", 0.2111, 0.3722, 0.8832], ["Al", 0.9373, 0.1638, 0.9141], ["Al", 0.2833, 0.8395, 0.9072], ["O", 0.8079, 0.9562, 0.5202], ["Al", 0.6031, 0.2656, 0.9593], ["O", 0.2135, 0.8379, 0.3386], ["N", 0.0839, 0.552, 0.4768], ["Si", 0.738, 0.0836, 0.0722], ["O", 0.5862, 0.9425, 0.6218], ["O", 0.8589, 0.6921, 0.5271], ["Si", 0.8525, 0.4199, 0.9746], ["O", 0.035, 0.0914, 0.064], ["Al", 0.9436, 0.6022, 0.4259], ["O", 0.1256, 0.7158, 0.1418], ["O", 0.382, 0.0822, 0.7146], ["O", 0.0033, 0.8958, 0.1785], ["Al", 0.5284, 0.6213, 0.6854], ["O", 0.0744, 0.3874, 0.6931], ["O", 0.6438, 0.9268, 0.837], ["Al", 0.1701, 0.849, 0.4895], ["Al", 0.0598, 0.7814, 0.275], ["O", 0.6604, 0.2099, 0.1012], ["O", 0.6731, 0.6962, 0.6938], ["O", 0.5468, 0.4084, 0.236], ["Al", 0.8397, 0.1016, 0.5797], ["O", 0.7559, 0.6026, 0.94], ["N", 0.5427, 0.1556, 0.8585], ["O", 0.2019, 0.3057, 0.0865], ["O", 0.0606, 0.0686, 0.8441], ["O", 0.1922, 0.2105, 0.6619], ["Al", 0.5307, 0.2611, 0.1734]]}, "structure_after_r2scan": {"lattice_angstrom": [[11.189, -0.01, -0.133], [-0.01, 11.46, -0.257], [-0.133, -0.257, 11.456]], "sites_fractional": [["O", 0.3557, 0.7933, 0.1616], ["O", 0.8095, 0.2208, 0.4835], ["O", 0.2324, 0.7257, 0.5646], ["N", 0.7888, 0.1019, 0.9267], ["Al", 0.6462, 0.2151, 0.5186], ["O", 0.2852, 0.1333, 0.9397], ["Al", 0.4267, 0.401, 0.594], ["O", 0.6529, 0.3533, 0.4378], ["Al", 0.2063, 0.4136, 0.201], ["O", 0.5438, 0.495, 0.6028], ["O", 0.4241, 0.3926, 0.4253], ["O", 0.9444, 0.6607, 0.2816], ["Al", 0.6314, 0.5058, 0.9159], ["N", 0.3121, 0.5241, 0.1588], ["Al", 0.5787, 0.8279, 0.7077], ["O", 0.186, 0.975, 0.5793], ["Al", 0.9854, 0.5048, 0.7406], ["Al", 0.9096, 0.6514, 0.9159], ["Al", 0.1514, 0.0542, 0.9782], ["Al", 0.3425, 0.2691, 0.3649], ["Si", 0.5348, 0.7099, 0.4384], ["Si", 0.9458, 0.3599, 0.1516], ["Al", 0.0812, 0.9841, 0.7098], ["Al", 0.0638, 0.7535, 0.7611], ["O", 0.0488, 0.7347, 0.9104], ["Al", 0.4797, 0.2093, 0.717], ["Al", 0.6495, 0.9392, 0.4864], ["O", 0.1731, 0.9069, 0.0075], ["Al", 0.0429, 0.8105, 0.0485], ["O", 0.9438, 0.2822, 0.2603], ["O", 0.3437, 0.1342, 0.4563], ["Al", 0.2342, 0.3658, 0.7278], ["O", 0.4093, 0.9314, 0.9245], ["N", 0.9495, 0.2999, 0.0081], ["Si", 0.826, 0.5624, 0.2387], ["O", 0.1168, 0.6128, 0.7124], ["Al", 0.8124, 0.3839, 0.4738], ["Al", 0.7849, 0.3187, 0.7358], ["O", 0.3916, 0.3354, 0.7382], ["O", 0.5798, 0.58, 0.3951], ["O", 0.6329, 0.9906, 0.0708], ["O", 0.3195, 0.6974, 0.9586], ["Al", 0.566, 0.9042, 0.9617], ["Al", 0.0921, 0.3947, 0.9846], ["N", 0.4454, 0.1846, 0.2721], ["O", 0.0358, 0.2898, 0.4969], ["O", 0.9078, 0.6524, 0.7566], ["N", 0.8378, 0.4932, 0.3671], ["O", 0.0625, 0.4509, 0.147], ["O", 0.9873, 0.8588, 0.6709], ["N", 0.2679, 0.4632, 0.5944], ["Al", 0.4022, 0.0662, 0.8597], ["Si", 0.5542, 0.4431, 0.3846], ["O", 0.5381, 0.5578, 0.0316], ["O", 0.5083, 0.2552, 0.5786], ["N", 0.1942, 0.3268, 0.3392], ["O", 0.4189, 0.9485, 0.3347], ["O", 0.9893, 0.0917, 0.6269], ["N", 0.9688, 0.4949, 0.907], ["Si", 0.4551, 0.0802, 0.3673], ["N", 0.7168, 0.1681, 0.673], ["Al", 0.474, 0.6688, 0.9222], ["Al", 0.1456, 0.4065, 0.4798], ["Si", 0.9825, 0.0377, 0.1922], ["O", 0.8755, 0.7617, 0.0302], ["Al", 0.0373, 0.2442, 0.6507], ["Si", 0.1858, 0.595, 0.5847], ["N", 0.8338, 0.4564, 0.1227], ["Al", 0.7945, 0.615, 0.6489], ["O", 0.52, 0.5492, 0.8225], ["O", 0.8398, 0.0599, 0.1676], ["O", 0.591, 0.0783, 0.432], ["O", 0.9244, 0.2533, 0.7714], ["N", 0.8297, 0.4491, 0.6405], ["O", 0.5902, 0.7622, 0.9989], ["O", 0.0231, 0.8215, 0.4342], ["Si", 0.3515, 0.8266, 0.2958], ["O", 0.1825, 0.8673, 0.782], ["Al", 0.7272, 0.7083, 0.0593], ["Al", 0.2735, 0.669, 0.1092], ["Al", 0.6793, 0.0708, 0.8009], ["Al", 0.3129, 0.287, 0.9808], ["O", 0.4097, 0.7249, 0.3684], ["N", 0.7198, 0.3687, 0.8925], ["O", 0.7258, 0.6526, 0.1963], ["Al", 0.907, 0.8383, 0.5354], ["Al", 0.4577, 0.4711, 0.12], ["O", 0.5017, 0.7241, 0.5744], ["Al", 0.0539, 0.2302, 0.3513], ["O", 0.0388, 0.0822, 0.3174], ["N", 0.4677, 0.321, 0.0365], ["Al", 0.2771, 0.0987, 0.5921], ["O", 0.4681, 0.7496, 0.7867], ["O", 0.6297, 0.8095, 0.4081], ["O", 0.2164, 0.372, 0.8855], ["Al", 0.9335, 0.1687, 0.9016], ["Al", 0.276, 0.8376, 0.9071], ["O", 0.8084, 0.9595, 0.5158], ["Al", 0.6079, 0.2617, 0.9587], ["O", 0.2123, 0.836, 0.3415], ["N", 0.0837, 0.5515, 0.4799], ["Si", 0.7411, 0.0827, 0.0644], ["O", 0.5883, 0.9458, 0.6202], ["O", 0.8569, 0.6918, 0.5307], ["Si", 0.8526, 0.4216, 0.9728], ["O", 0.0488, 0.0926, 0.0832], ["Al", 0.9433, 0.6032, 0.4268], ["O", 0.1242, 0.7147, 0.1425], ["O", 0.3811, 0.0824, 0.7064], ["O", 0.0045, 0.8949, 0.1856], ["Al", 0.529, 0.6214, 0.6879], ["O", 0.0775, 0.3895, 0.6995], ["O", 0.6377, 0.9233, 0.829], ["Al", 0.1734, 0.8423, 0.4929], ["Al", 0.0573, 0.7781, 0.2768], ["O", 0.6665, 0.2103, 0.0995], ["O", 0.6756, 0.695, 0.703], ["O", 0.5483, 0.4087, 0.2405], ["Al", 0.8415, 0.1042, 0.5783], ["O", 0.7567, 0.5963, 0.9435], ["N", 0.5418, 0.1541, 0.8541], ["O", 0.2041, 0.3048, 0.0848], ["O", 0.0575, 0.0708, 0.8503], ["O", 0.1963, 0.2151, 0.6564], ["Al", 0.5349, 0.2604, 0.1738]]}, "run_times": ["r²SCAN and HSE06 on the channel's crystal in our DFT code (4 atoms): 11 s on 16 vCPUs (Intel Xeon).", "melt, quench and vibrations of the glass with PET-MAD, 6 runs (125 atoms): 2,082 to 2,630 s each on 4 vCPUs (AMD EPYC).", "r²SCAN relaxation of the glass in our DFT code, 6 runs (125 atoms): 127 to 784 s each on 16 vCPUs (Intel Xeon).", "levels of the glass in our DFT code, once with HSE06 and twice with dielectric-dependent PBE0, 6 runs (125 atoms): 215 to 430 s each on 16 vCPUs (Intel Xeon).", "melt and quench of the insulator on the channel with PET-MAD, 10 runs (311 atoms): 1,290 to 1,848 s each on 16 vCPUs (AMD EPYC).", "r²SCAN relaxation of the stack in our DFT code, 10 runs (401 atoms): 410 to 2,162 s each on 16 vCPUs (AMD EPYC, Intel Xeon)."]}